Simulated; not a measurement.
{"formula": "MgRh6Ge4", "space_group": "P-6m2", "property": "Bader charges", "method": {"name": "r²SCAN, with Bader's analysis of the density", "program": "our DFT code", "known_error": "In our tests on over 100 crystals, our DFT code's and VASP's mean charges of an element differed by 0.01 e in the median, and by about 0.3 e at most, in perchlorates, where our DFT code's match a calculation with all the electrons."}, "notes": ["Sites are numbered by element in the order of the structure's list, and are given only where an element's atoms differ by 0.05 e or more.", "A Bader charge is not an oxidation state: in a salt it's usually smaller, and in an alloy it also counts how the atoms share the space.", "Our own script averages the atoms' charges, and gives any maximum of the density on a bond between two like atoms of a non-metal or metalloid to those atoms.", "Electrons between the atoms, as in an electride, count as an atom's unless the density has a maximum there."], "structure": {"cell": {"a": 7.201, "c": 3.686}, "sites": [["Mg", "1a", 0, 0, 0], ["Rh", "3j", 0.5339, 0.4661, 0], ["Rh", "3k", 0.1936, 0.8064, 0.5], ["Ge", "1c", "1/3", "2/3", 0], ["Ge", "3k", 0.8046, 0.1954, 0.5]], "relaxed_in": "r²SCAN", "starting_structure": "a calculated one, made by putting other elements into a structure from the Materials Project or the Crystallography Open Database and relaxing it with the learned potential PET-OMat"}, "values": {"mean_charges_e": {"Mg": 1.64, "Rh": -0.48, "Ge": 0.32}, "charges_of_unlike_sites_e": {"Rh1": -0.37, "Rh2": -0.6, "Ge1": 0.46, "Ge2": 0.27}, "mean_basin_volumes_Å3": {"Mg": 6.6, "Rh": 17.4, "Ge": 13.7}}, "ground_state": {"method": "r²SCAN", "program": "our DFT code", "energy_above_hull_meV_per_atom": 2, "magnetic_order": "none"}, "run_times": {"this_property": ["Our DFT code, r²SCAN single point with Bader charges (11 atoms, 686 k-points): 58 s on 4 vCPUs (AMD EPYC)."]}}